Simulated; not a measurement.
{"formula": "Cs4MgCdPb2", "space_group": "C2/m", "property": "band gap", "method": {"name": "HSE06, without phonons or spin–orbit coupling, but for the values that name the coupling", "program": "dft", "known_error": "In our tests on 56 compounds of Tl, Pb or Bi, HSE06 without spin–orbit coupling missed the measured gap by 0.5 eV on average, and was usually too wide."}, "notes": ["The change that spin–orbit coupling makes to the gap is from HSE06 made self-consistent with it.", "In our tests on 16 gaps under 4 eV, HSE06 with the coupling was 0.2 eV narrower than measured on average, and it can be 1 eV narrower in an ionic crystal."], "values": {"band_gap_eV": 0.5, "gap_type": "direct", "valence_top_at": "Γ", "conduction_bottom_at": "Γ", "least_direct_gap_eV": 0.5, "band_gap_with_spin_orbit_eV": 0.35, "gap_type_with_spin_orbit": "indirect", "least_direct_gap_with_spin_orbit_eV": 0.62}, "structure": {"cell": {"a": 9.059, "b": 12.222, "c": 6.99, "beta": 90.12}, "sites": [["Cs", "8j", 0.1427, 0.3317, 0.2533], ["Mg", "2a", 0, 0, 0], ["Cd", "2c", 0, 0, 0.5], ["Pb", "4i", 0.2471, 0, 0.2482]], "relaxed_in": "r²SCAN", "starting_structure": "a calculated one from the Open Quantum Materials Database"}, "ground_state": {"method": "r²SCAN", "program": "dft", "energy_above_hull_meV_per_atom": 0, "band_gap_eV": 0.46, "band_gap_with_spin_orbit_eV": 0.33, "magnetic_order": "none"}, "notes_on_the_results": {"notes": ["The coupling changes the ground state's gap by at most a third, and on average narrows its direct gaps by under a third of the least one, so the bands are taken not to be inverted by it."]}, "run_times": {"this_property": ["HSE06 single point with band energies, 3 runs (8 atoms): from 20 s (3×3×3 k-mesh, bands at 6 k-points) to 28 s (36 k-points, bands at 5 k-points) on 16 vCPUs (Intel Xeon), summing to 71 s.", "HSE06+SOC single point with band energies (8 atoms, 3×3×3 k-mesh, bands at 1 k-point): 61 s on 32 vCPUs (Intel Xeon).", "Together these used 51 vCPU-minutes."]}}